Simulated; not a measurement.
{"material": "amorphous SiO₂/largely crystalline HfO₂ with an oxide layer of 75% Sn and 25% Al", "family": "dipole layers between amorphous silica and largely crystalline hafnia", "design": {"dopant": "Sn", "codopant": "Al", "share": 25}, "added_cations_1e14_per_cm2": {"Al": 1.81, "Sn": 5.44}, "method": "Learned potentials made this structure. NEP89 quenched the two films, and PET-MAD relaxed them, and then, with every mass set to 25 u, melted the middle of the stack at 5000 K, held it at 3200 K for 4.5 ps, cooled it to 1400 K in 9 ps and then to 100 K, and relaxed it. r²SCAN at 500 eV (PAW, Γ point, dipole correction) then relaxed it for up to 12 steps, towards 0.12 eV/Å. Atoms tagged 0 stayed where the potentials put them, and those tagged 2 moved as one body. The undoped stacks' and crystalline oxides' values were calculated beforehand in the DFT code, with the same PAW files. A threshold shift is the vacuum step of a blank, which is the same stack with a layer of HfO₂, less this stack's.", "check_against_measurements": "This method missed its check: for six elements, differences between mean shifts were 0.32 V off, where 0.25 was allowed and predicting no change gives 0.44. That supports a large change's direction, and not its size. The other quantities are unchecked. Measured with Al alone, in other stacks: +40 mV for each 10¹⁴/cm² (Suarez-Segovia et al., IEEE Electron Device Letters), and +0.12 V for 0.56 nm of its oxide (Zheng et al., IEEE Transactions on Electron Devices, 2022). No measured shift was compared for Sn.", "limits": "There is no silicon channel, gate metal or fixed charge, and the layer was put at the interface by hand. The potentials have no explicit long-range electrostatics. PET-MAD's energies favour large dipoles more than r²SCAN's do, so it probably exaggerates differences between layers. The slab's free faces can set its gap. The melt's height is fixed by an assumed volume for each oxide, which the added thickness mostly repeats.", "note": "This is one small glass. Its step scatters from glass to glass by 0.6 to 1.2 V, depending on the layer, so only the mean of many is a prediction. A state's shares are as the DFT code divides it among the atoms, and another division would give other shares.", "zero_of_the_shifts": "The blank only adds HfO₂ to HfO₂, which should shift nothing, yet its vacuum step lies 0.26 ± 0.05 V from that of the stack with no layer, for an unknown cause. So the zero of these shifts is unsure by about that much, and those from the blank were mostly more negative than the measured ones.", "threshold_shift_of_all_cells_V": {"mean": 0.015, "standard_error": 0.067, "cells": 117, "mean_from_the_stack_with_no_layer": 0.282}, "left_out_of_the_mean_because": "the gap was under 0.2 eV", "r2SCAN": {"vacuum_step_hafnia_less_silica_eV": -1.49, "slab_gap_eV": 0.093, "highest_filled_state_shares": {"Si": 0.03, "O": 0.74, "Hf": 0.0, "Al": 0.0, "Sn": 0.23}, "lowest_empty_state_shares": {"Si": 0.03, "O": 0.73, "Hf": 0.0, "Al": 0.0, "Sn": 0.24}, "threshold_shift_V": -0.485, "largest_force_left_eV_per_angstrom": 0.387, "dopants": {"Al": {"effective_coordination_number": 3.95, "oxygen_bond_angstrom": 1.762, "share_of_its_oxygens_on_Si": 0.12, "share_of_its_oxygens_on_Hf": 0.75}, "Sn": {"effective_coordination_number": 4.61, "oxygen_bond_angstrom": 2.021, "share_of_its_oxygens_on_Si": 0.48, "share_of_its_oxygens_on_Hf": 0.48}}, "Si_O_Si_bridges": 41, "oxygens_on_one_Si": 14, "O_O_bonds": 0}, "structure_from_the_learned_potentials": {"cell_angstrom": [10.5, 10.5, 29.0], "elements": "Si Si O O O Si O Si Si O O Si O O Si O O O O O O Si O O Si Si Si Si O O O Si O O O O Si O Si O O O O O Si O O O Si O O Si O Si O O Si O O O Si O Si O O O O O Si O Si O O O O Hf O Hf O Hf O O Hf O Hf Hf O O Hf O O O Hf O Hf O Hf O O O Hf O Hf O Hf Hf O Hf O O O O O O O O O O O O Hf O O O O Hf Hf O O Hf O O O Hf Hf Hf O Hf O O Hf O O O O O Al O O O Sn Sn O O O Sn O O O O O O Sn Al O Sn Sn", "tags": "01101100010001111011011010111101100111011111110010010011101000001100010021211111222212222112121221111122111221211121212122121212122221222111221111111111111111111111111", "positions_angstrom": [[5.265, 9.789, 6.175], [7.593, 5.752, 9.253], [2.037, 5.959, 14.997], [4.364, 3.748, 6.58], [8.716, 5.241, 10.29], [0.797, 2.777, 15.387], [2.082, 4.79, 7.231], [4.171, 7.804, 8.188], [0.012, 1.104, 6.902], [2.224, 7.528, 12.93], [4.382, 6.175, 7.908], [0.307, 8.926, 5.91], [2.952, 1.602, 7.385], [2.069, 2.094, 11.845], [9.784, 7.738, 11.161], [8.835, 0.267, 15.286], [6.713, 5.594, 12.353], [5.263, 8.869, 7.553], [0.05, 3.78, 11.456], [0.251, 8.9, 11.686], [6.665, 4.502, 8.701], [5.261, 7.478, 10.715], [1.767, 2.897, 9.09], [0.81, 10.486, 6.014], [1.376, 8.902, 12.855], [8.231, 9.89, 6.147], [2.929, 6.261, 13.649], [7.59, 6.67, 13.244], [3.679, 0.848, 14.936], [2.412, 10.048, 12.396], [0.596, 0.721, 8.4], [6.629, 3.944, 12.432], [1.174, 3.28, 13.912], [3.448, 6.298, 5.539], [4.139, 8.991, 5.249], [8.703, 7.39, 12.347], [2.972, 0.791, 11.559], [6.495, 3.238, 10.958], [2.056, 1.378, 8.718], [2.862, 4.978, 12.627], [9.176, 8.284, 9.757], [5.738, 8.609, 11.74], [6.516, 6.841, 9.886], [7.948, 3.366, 13.127], [0.015, 4.961, 10.307], [4.528, 0.993, 12.077], [1.498, 8.148, 5.119], [10.365, 4.466, 8.707], [0.696, 2.699, 12.456], [6.758, 9.815, 5.489], [2.825, 8.132, 7.33], [5.654, 3.575, 9.598], [8.307, 6.558, 8.0], [2.994, 7.885, 5.722], [4.202, 8.231, 9.702], [2.847, 0.602, 9.916], [3.234, 5.11, 11.019], [8.932, 0.849, 6.539], [0.196, 6.466, 10.927], [9.318, 9.075, 5.221], [3.603, 5.219, 6.8], [0.397, 2.699, 6.792], [4.455, 2.186, 7.187], [5.073, 0.924, 6.35], [4.227, 4.085, 10.181], [1.88, 5.126, 10.168], [5.297, 2.321, 8.586], [10.45, 8.149, 7.329], [1.056, 3.74, 7.9], [4.262, 6.355, 11.246], [9.045, 8.014, 8.158], [8.076, 9.159, 7.58], [2.06, 5.644, 23.821], [3.775, 4.213, 18.345], [9.056, 5.644, 23.817], [9.158, 8.642, 18.518], [5.797, 9.916, 16.425], [3.852, 5.786, 19.721], [1.995, 9.447, 16.632], [7.116, 0.816, 19.761], [9.049, 2.835, 23.877], [2.055, 0.394, 23.827], [0.307, 1.686, 23.455], [0.311, 0.432, 21.871], [7.304, 9.332, 15.398], [9.062, 9.523, 22.357], [9.061, 0.395, 23.829], [0.306, 3.158, 22.069], [3.808, 6.934, 23.453], [7.546, 2.347, 18.378], [5.588, 7.062, 19.454], [5.558, 8.084, 23.88], [7.17, 5.75, 19.684], [5.553, 0.393, 23.813], [2.166, 8.442, 18.462], [7.316, 0.427, 21.871], [2.059, 4.271, 22.35], [9.0, 8.622, 16.444], [2.033, 4.485, 20.27], [3.889, 9.56, 18.369], [5.768, 3.294, 17.697], [5.539, 9.917, 20.239], [9.053, 4.269, 22.351], [7.294, 5.68, 21.871], [0.419, 5.98, 19.668], [3.735, 0.607, 19.695], [2.052, 1.787, 20.14], [5.551, 4.274, 22.354], [2.06, 2.836, 23.878], [2.176, 7.017, 20.048], [2.058, 8.086, 23.879], [6.851, 7.944, 14.033], [1.951, 9.751, 20.087], [5.332, 1.818, 19.299], [7.312, 8.404, 22.068], [9.086, 4.474, 20.062], [5.553, 5.642, 23.832], [9.298, 9.659, 20.276], [3.796, 0.425, 21.866], [7.001, 4.844, 17.972], [5.559, 9.515, 22.35], [5.55, 2.834, 23.878], [1.141, 5.075, 18.053], [3.809, 8.4, 22.06], [7.392, 9.751, 18.489], [3.803, 1.684, 23.447], [1.966, 3.147, 18.607], [3.805, 3.148, 22.052], [5.53, 4.58, 20.282], [7.307, 6.933, 23.455], [0.311, 8.404, 22.058], [0.312, 5.681, 21.866], [7.3, 3.154, 22.058], [0.243, 0.72, 19.808], [0.311, 6.938, 23.449], [2.06, 9.522, 22.352], [3.812, 5.677, 21.869], [5.668, 8.749, 18.118], [4.414, 6.648, 14.196], [0.382, 7.556, 18.302], [7.304, 1.688, 23.449], [9.063, 8.084, 23.881], [10.453, 10.217, 18.053], [1.914, 3.432, 16.404], [5.347, 3.528, 13.35], [3.028, 1.458, 17.853], [2.741, 0.576, 16.329], [5.997, 2.404, 16.004], [1.122, 1.175, 15.717], [0.562, 9.118, 14.214], [5.183, 1.786, 14.26], [5.932, 6.189, 15.372], [6.824, 0.625, 13.78], [3.424, 6.888, 17.824], [6.504, 7.521, 16.736], [8.668, 1.895, 14.146], [4.815, 4.823, 16.25], [10.112, 1.537, 12.83], [8.818, 6.946, 19.563], [9.698, 2.92, 15.572], [0.076, 2.465, 18.534], [7.734, 5.76, 14.622], [0.083, 9.89, 15.924], [9.003, 2.991, 19.094], [8.965, 1.674, 20.29], [6.363, 0.034, 11.489], [2.826, 5.298, 16.633]]}, "structure_after_r2SCAN": {"cell_angstrom": [10.5, 10.5, 29.0], "elements": "Si Si O O O Si O Si Si O O Si O O Si O O O O O O Si O O Si Si Si Si O O O Si O O O O Si O Si O O O O O Si O O O Si O O Si O Si O O Si O O O Si O Si O O O O O Si O Si O O O O Hf O Hf O Hf O O Hf O Hf Hf O O Hf O O O Hf O Hf O Hf O O O Hf O Hf O Hf Hf O Hf O O O O O O O O O O O O Hf O O O O Hf Hf O O Hf O O O Hf Hf Hf O Hf O O Hf O O O O O Al O O O Sn Sn O O O Sn O O O O O O Sn Al O Sn Sn", "tags": "01101100010001111011011010111101100111011111110010010011101000001100010021211111222212222112121221111122111221211121212122121212122221222111221111111111111111111111111", "positions_angstrom": [[5.265, 9.789, 6.175], [7.498, 5.814, 9.186], [2.075, 5.952, 14.967], [4.364, 3.748, 6.58], [8.52, 5.175, 10.268], [0.711, 2.624, 15.272], [2.082, 4.79, 7.231], [4.171, 7.804, 8.188], [0.012, 1.104, 6.902], [2.586, 7.628, 13.078], [4.382, 6.175, 7.908], [0.307, 8.926, 5.91], [2.952, 1.602, 7.385], [1.95, 2.033, 11.75], [9.945, 7.503, 11.12], [8.698, 0.054, 15.146], [6.85, 5.475, 12.274], [5.263, 8.869, 7.553], [-0.071, 3.592, 11.297], [0.546, 8.558, 11.556], [6.665, 4.502, 8.701], [5.36, 7.67, 10.675], [1.791, 2.92, 9.101], [0.81, 10.486, 6.014], [1.519, 8.81, 12.822], [8.231, 9.89, 6.147], [3.16, 6.301, 13.796], [7.678, 6.543, 13.225], [3.578, 0.901, 14.762], [2.438, 10.045, 12.349], [0.596, 0.721, 8.4], [6.707, 3.862, 12.406], [1.002, 3.202, 13.793], [3.448, 6.298, 5.539], [4.139, 8.991, 5.249], [8.921, 7.092, 12.325], [2.916, 0.784, 11.488], [6.538, 3.039, 10.932], [2.056, 1.378, 8.718], [3.053, 5.072, 12.681], [9.259, 8.133, 9.777], [5.916, 8.909, 11.534], [6.531, 6.96, 9.808], [8.02, 3.273, 13.084], [-0.397, 4.768, 10.27], [4.461, 1.106, 11.955], [1.498, 8.148, 5.119], [10.365, 4.466, 8.707], [0.557, 2.553, 12.37], [6.758, 9.815, 5.489], [2.825, 8.132, 7.33], [5.708, 3.543, 9.592], [8.307, 6.558, 8.0], [2.994, 7.885, 5.722], [4.16, 8.207, 9.718], [2.863, 0.565, 9.863], [3.563, 5.347, 11.167], [8.932, 0.849, 6.539], [0.27, 6.142, 10.792], [9.318, 9.075, 5.221], [3.603, 5.219, 6.8], [0.397, 2.699, 6.792], [4.455, 2.186, 7.187], [5.073, 0.924, 6.35], [4.43, 4.222, 10.325], [2.408, 5.574, 10.072], [5.297, 2.321, 8.586], [10.45, 8.149, 7.329], [1.056, 3.74, 7.9], [4.615, 6.543, 11.516], [9.045, 8.014, 8.158], [8.076, 9.159, 7.58], [1.998, 5.403, 23.615], [3.72, 4.015, 18.216], [8.994, 5.403, 23.612], [9.063, 8.422, 18.32], [5.61, 9.617, 16.217], [3.814, 5.591, 19.56], [1.944, 9.303, 16.459], [7.106, 0.596, 19.587], [8.987, 2.593, 23.671], [1.993, 0.152, 23.621], [0.245, 1.444, 23.249], [0.249, 0.191, 21.666], [7.249, 9.027, 15.361], [9.0, 9.282, 22.152], [8.999, 0.154, 23.623], [0.244, 2.917, 21.863], [3.746, 6.692, 23.248], [7.451, 2.3, 18.316], [5.549, 6.844, 19.307], [5.496, 7.842, 23.675], [7.103, 5.522, 19.471], [5.491, 0.152, 23.608], [2.127, 8.214, 18.266], [7.254, 0.185, 21.665], [1.997, 4.03, 22.144], [9.034, 8.374, 16.249], [1.946, 4.271, 20.079], [3.804, 9.356, 18.219], [5.643, 3.033, 17.611], [5.528, 9.665, 20.005], [8.991, 4.028, 22.146], [7.232, 5.439, 21.665], [0.372, 5.781, 19.496], [3.67, 0.388, 19.527], [2.0, 1.56, 19.942], [5.489, 4.032, 22.148], [1.998, 2.595, 23.672], [2.15, 6.806, 19.85], [1.996, 7.845, 23.674], [7.01, 7.928, 13.765], [1.869, 9.523, 19.878], [5.284, 1.568, 19.157], [7.25, 8.163, 21.863], [9.025, 4.288, 19.833], [5.491, 5.4, 23.626], [9.17, 9.461, 20.059], [3.734, 0.183, 21.66], [6.732, 4.784, 17.584], [5.497, 9.274, 22.144], [5.488, 2.593, 23.672], [1.122, 4.912, 17.872], [3.747, 8.159, 21.855], [7.343, 9.625, 18.183], [3.741, 1.443, 23.241], [1.909, 2.941, 18.445], [3.743, 2.907, 21.847], [5.513, 4.317, 20.036], [7.245, 6.692, 23.25], [0.249, 8.163, 21.853], [0.25, 5.44, 21.66], [7.238, 2.913, 21.853], [0.189, 0.492, 19.62], [0.249, 6.696, 23.243], [1.998, 9.281, 22.146], [3.75, 5.436, 21.664], [5.593, 8.586, 17.993], [4.621, 6.506, 14.489], [0.314, 7.388, 18.187], [7.242, 1.446, 23.244], [9.001, 7.843, 23.675], [10.351, 10.033, 17.856], [1.861, 3.248, 16.243], [5.403, 3.5, 13.295], [3.053, 1.302, 17.656], [2.686, 0.426, 16.152], [6.165, 2.135, 15.929], [1.048, 1.016, 15.54], [0.521, 9.036, 14.039], [5.146, 1.823, 14.276], [6.068, 5.702, 15.668], [6.736, 0.721, 13.485], [3.457, 6.677, 17.648], [6.619, 7.358, 16.677], [8.601, 1.749, 14.128], [4.662, 4.312, 16.01], [9.99, 1.378, 12.731], [8.695, 6.746, 19.358], [9.622, 2.749, 15.532], [0.035, 2.254, 18.346], [7.761, 5.669, 14.619], [0.015, 9.728, 15.774], [8.99, 2.783, 18.94], [8.931, 1.469, 20.11], [6.275, 0.34, 11.488], [2.786, 5.076, 16.517]]}, "run_times": ["melt and quench of 2 cells with the learned potential PET-MAD, 64 runs (167 atoms): 3,048 to 6,376 s each on 4 vCPUs (AMD EPYC, Intel Xeon).", "r²SCAN relaxation, 128 runs (167 atoms): 121 to 1,069 s each on 16 vCPUs (AMD EPYC, Intel Xeon).", "HSE06 single point, 2 runs (167 atoms): 649 to 962 s each on 16 vCPUs (Intel Xeon)."]}